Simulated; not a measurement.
{"title": "Al(CH₃)₃(g) + H* → Al(CH₃)₂* + CH₄(g), at a surface N atom on H-covered AlN(000-1)", "sort": "exchange with a surface group", "process": "epitaxy on AlN from the vapour, or its doping, pretreatment or contamination", "equation": "Al(CH₃)₃(g) + H* → Al(CH₃)₂* + CH₄(g)", "surface": "H-covered AlN(000-1): the face that ends in N. Three top atoms in four bear H. The site is a surface N atom. In the equation, * marks a group on the surface.", "molecules": ["trimethylaluminium"], "series": [{"series": "exchange with a surface group, as the crystal changes (reaction: Al(CH₃)₃(g) + H* → Al(CH₃)₂* + CH₄(g); face: (000-1); cover of the other sites: H)", "what_changes": "the crystal", "here": "AlN, at a surface N atom, with one top atom in four uncovered"}, {"series": "exchange with a surface group, as the face changes (reaction: Al(CH₃)₃(g) + H* → Al(CH₃)₂* + CH₄(g); crystal: AlN; cover of the other sites: H)", "what_changes": "the face", "here": "(000-1), at a surface N atom, with one top atom in four uncovered"}, {"series": "exchange with a surface group, as the reaction changes (crystal: AlN; face: (000-1); cover of the other sites: H; at a surface N atom, with one top atom in four uncovered)", "what_changes": "the reaction", "here": "Al(CH₃)₃(g) + H* → Al(CH₃)₂* + CH₄(g)"}], "method": {"slab": "The slab has 8 atomic layers, and was built at the bulk's r²SCAN+rVV10 lattice constants. Its lowest two layers are held, as is the underside's ending of H on three dangling bonds in four and NH₃ on the fourth. The top's reconstruction and cover were chosen, and weren't tested against others. For this record DFT relaxed all but the 45 held atoms of the slab's 126 (Al₄₈N₅₁H₂₇), in a periodic cell of 10.75 by 10.75 Å at 120° (1.00 nm²) that is 27.5 Å high.", "dft": "Plane-wave PAW DFT in our DFT code, with a cutoff of 510 eV (around which the plane waves fade out), a 2×2 mesh of k-points shifted from Γ by 0.5 and 0.5 of a step, Gaussian smearing of 0.02 eV and a dipole correction. Each gas is one molecule in a box, at the same cutoff. Structures were converged on r²SCAN+rVV10's own forces, to 0.03 eV/Å unless a doubt says otherwise, by our optimiser, in which a learned potential only chooses the next point. Each energy is then a single point with a search for lower electronic states, magnetic ones included. The values in HSE06-D3(BJ), rev-vdW-DF2, RPBE and ωB97M-V are such single points on r²SCAN+rVV10's structures, and not those methods' own minima or saddles. RPBE has no dispersion term, so can put a state that dispersion binds, as it does a large adsorbed molecule, far too high.", "search": "Paths were searched with the potential PET-MAD (PET-MAD-S 1.6, learned from r²SCAN without spin), with D3(BJ) added. From 1 choice of reacting atoms it relaxed 112 poses with the bonds half made, tried to climb from 16 of them to saddles, and drove the bonds from 10 other starts, and found 26 paths, repeats included. 2 of the lowest paths were then tried in DFT. The record gives one that runs downhill from the gas if there is one, and otherwise the lowest, preferring those without side reactions. Each saddle has a negative curvature in DFT, and was followed down on both sides. A lower path, or another reaction altogether, may exist. Any barrier between the gas and the path's start wasn't searched for in DFT.", "zero_point_terms": "They are harmonic, from the vibrations of 18 atoms at and around the reacting bonds, with all the others held. Each is for r²SCAN+rVV10's own states, and needn't suit a method whose value is between others.", "warnings": "The optimiser's points go through the program's interface for dynamics, which can warn of a trajectory's energy whenever the search jumps to an unrelated structure. A real change of electronic state at a given structure shows against its single point, and is then listed as a doubt."}, "known_errors": ["This sort of step hasn't been checked against measurements. Where 17 of our saddles' energies from the gas were set against experiments, mostly for small molecules on silicon and metals, r²SCAN+rVV10 was off by 0.38 eV on average (70% of their mean size), and too low in 16. On the same structures the error was 0.30 eV (55%) in rev-vdW-DF2, 0.28 eV (51%) in RPBE.", "In 94 random steps of this kind, a second search with two to four times the tries found a path more than 0.1 eV lower, or one with no barrier, in 6, where barriers averaged 1.0 eV. Six slower ones hadn't ended, and neither search can find a mechanism that wasn't among its routes.", "On our structures, mostly of non-metals, VASP's single points repeated 133 of r²SCAN+rVV10's barriers to 0.008 eV on average (1% of their mean size), and 159 reaction energies to 0.012 eV (1%). A finer k-mesh moved such values by under 0.01 eV on average (under 1%), and by 0.17 eV at most.", "Energies are electronic ones, extrapolated to no smearing, with no zero-point, thermal or entropy terms and no spin–orbit coupling. They hold for this slab and coverage, and the slab's size wasn't varied for this case."], "reacting_bonds": {"site_and_mechanism": "the molecule's C atom bonds to the surface group's H atom, and the rest of the molecule stays on the surface", "bonds_to_form": ["C128–H125"], "bonds_to_break": ["Al127–C128", "N5–H125"], "pairs_that_the_search_drew_together": ["Al127–N5"]}, "outcome": "One saddle was found on the path.", "values": [{"quantity": "barrier", "definition": "The energy of the saddle less that of the path's start.", "eV": {"r²SCAN+rVV10": 1.35, "HSE06-D3(BJ)": 1.42, "rev-vdW-DF2": 1.26, "RPBE": 1.25, "ωB97M-V": 1.52}, "agreement": "The slab's 4 methods with dispersion span 0.26 eV, or 19% of r²SCAN+rVV10's value.", "zero_point_term_to_add_eV": {"r²SCAN+rVV10": -0.12}}, {"quantity": "saddle's energy from the gas", "definition": "The energy of the saddle less that of the reactants apart. It's negative where the saddle lies below the gas's level.", "eV": {"r²SCAN+rVV10": -0.9, "HSE06-D3(BJ)": -1.05, "rev-vdW-DF2": -0.76, "RPBE": 0.31, "ωB97M-V": -0.79}, "agreement": "The slab's 4 methods with dispersion agree on the sign, and span 0.29 eV, or 32% of r²SCAN+rVV10's value. RPBE, without dispersion, has the opposite sign to r²SCAN+rVV10.", "zero_point_term_to_add_eV": {"r²SCAN+rVV10": -0.03}}, {"quantity": "reverse barrier", "definition": "The energy of the saddle less that of the path's end.", "eV": {"r²SCAN+rVV10": 0.96, "HSE06-D3(BJ)": 1.04, "rev-vdW-DF2": 0.99, "RPBE": 1.24, "ωB97M-V": 1.12}, "agreement": "The slab's 4 methods with dispersion span 0.16 eV, or 17% of r²SCAN+rVV10's value.", "zero_point_term_to_add_eV": {"r²SCAN+rVV10": -0.09}}, {"quantity": "adsorption energy", "definition": "The energy of the path's start less that of the reactants apart. It's negative where the gas binds, before it reacts. Only places near the reacting sites were searched.", "eV": {"r²SCAN+rVV10": -2.25, "HSE06-D3(BJ)": -2.47, "rev-vdW-DF2": -2.02, "RPBE": -0.94, "ωB97M-V": -2.3}, "agreement": "The slab's 4 methods with dispersion agree on the sign, and span 0.45 eV, or 20% of r²SCAN+rVV10's value. RPBE, without dispersion, has the same sign as r²SCAN+rVV10.", "zero_point_term_to_add_eV": {"r²SCAN+rVV10": 0.09}}, {"quantity": "reaction energy", "definition": "The energy of the products apart less that of the reactants apart. It's negative where the step releases energy. The surface after was relaxed from this path's end, and may not be in its lowest form.", "eV": {"r²SCAN+rVV10": -1.67, "HSE06-D3(BJ)": -1.85, "rev-vdW-DF2": -1.57, "RPBE": -0.97, "ωB97M-V": -1.7}, "agreement": "The slab's 4 methods with dispersion agree on the sign, and span 0.28 eV, or 17% of r²SCAN+rVV10's value. RPBE, without dispersion, has the same sign as r²SCAN+rVV10.", "zero_point_term_to_add_eV": {"r²SCAN+rVV10": 0.03}}, {"quantity": "reaction energy before anything leaves", "definition": "The energy of the path's end less that of the reactants apart.", "eV": {"r²SCAN+rVV10": -1.86, "HSE06-D3(BJ)": -2.09, "rev-vdW-DF2": -1.75, "RPBE": -0.93, "ωB97M-V": -1.9}, "agreement": "The slab's 4 methods with dispersion agree on the sign, and span 0.34 eV, or 18% of r²SCAN+rVV10's value. RPBE, without dispersion, has the same sign as r²SCAN+rVV10.", "zero_point_term_to_add_eV": {"r²SCAN+rVV10": 0.07}}, {"quantity": "desorption energy of what leaves", "definition": "The energy of the products apart less that of the path's end. It includes the surface's relaxation afterwards, and no barrier to it was searched for.", "eV": {"r²SCAN+rVV10": 0.19, "HSE06-D3(BJ)": 0.24, "rev-vdW-DF2": 0.18, "RPBE": -0.05, "ωB97M-V": 0.21}, "agreement": "The slab's 4 methods with dispersion agree on the sign, and span 0.06 eV, or 32% of r²SCAN+rVV10's value. RPBE, without dispersion, has the opposite sign to r²SCAN+rVV10.", "zero_point_term_to_add_eV": {"r²SCAN+rVV10": -0.04}}], "rate_constants": {"about": "log₁₀ of rates in s⁻¹ over one saddle at one site, by harmonic transition-state theory. Each takes its method's energies, and r²SCAN+rVV10's quantum vibrations of the atoms that the zero-point terms cover, with those under 50 cm⁻¹ raised to that. The spread is that of the methods with dispersion. It isn't the whole error, since tunnelling, other paths, anharmonic motion and the other atoms' entropy are left out. None is given where a barrier is too low for the theory, or from a molecule that the method binds by under 3kT. They haven't been checked against measurements, and aren't rates of growth or etching.", "tables": [{"of": "From the gas over the saddle. It's for a free site and an ideal gas at 1 Torr, and holds while adsorbed molecules mostly desorb again. None is given where they would mostly fill the site.", "rates": [{"celsius": 1100, "log10_per_second": {"r²SCAN+rVV10": 2.6, "HSE06-D3(BJ)": 3.1, "rev-vdW-DF2": 2.1, "RPBE": -1.9, "ωB97M-V": 2.2}, "spread_in_decades": 1.0}, {"celsius": 1350, "log10_per_second": {"r²SCAN+rVV10": 2.2, "HSE06-D3(BJ)": 2.6, "rev-vdW-DF2": 1.8, "RPBE": -1.6, "ωB97M-V": 1.8}, "spread_in_decades": 0.8}, {"celsius": 1600, "log10_per_second": {"r²SCAN+rVV10": 1.9, "HSE06-D3(BJ)": 2.3, "rev-vdW-DF2": 1.5, "RPBE": -1.4, "ωB97M-V": 1.6}, "spread_in_decades": 0.8}]}, {"of": "From the path's start over the saddle. The molecule can desorb instead, so this doesn't rank gases by how readily they react.", "rates": [{"celsius": 1100, "log10_per_second": {"r²SCAN+rVV10": 8.8, "HSE06-D3(BJ)": 8.6, "rev-vdW-DF2": 9.2, "RPBE": 9.2, "ωB97M-V": 8.2}, "spread_in_decades": 1.0}, {"celsius": 1350, "log10_per_second": {"r²SCAN+rVV10": 9.6, "HSE06-D3(BJ)": 9.3, "rev-vdW-DF2": 9.9, "RPBE": 9.9, "ωB97M-V": 9.1}, "spread_in_decades": 0.8}, {"celsius": 1600, "log10_per_second": {"r²SCAN+rVV10": 10.1, "HSE06-D3(BJ)": 9.9, "rev-vdW-DF2": 10.4, "RPBE": 10.4, "ωB97M-V": 9.7}, "spread_in_decades": 0.7}]}]}, "states": {"about": "All of these are r²SCAN+rVV10's, unless a key names another method. An atom's number is its place in the cell, and a bonded neighbour is any atom within about 1.3 times the sum of the covalent radii, which at a saddle can be a mere contact. Energies count from the surface before the step, with any arriving gas far away. An imaginary wavenumber is from DFT's curvature along a direction that the optimiser's model gave, so its size is a lower limit. Stiff vibrations are the harmonic ones above 1300 cm⁻¹, of the atoms around the reacting bonds alone. A slab's gap and edges are those of the whole thin slab at its k-points, surface states and underside included, so they aren't the material's own. Those points omit Γ, so they can overstate even the slab's gap, and serve only to compare states. Where a molecule has no bound empty level, its LUMO is a state of its box. The dipole is the whole cell's, and is positive where its positive end is on top.", "in_order": [{"state": "the surface before the step", "is": "a minimum", "lengths_Å": {"N5–H125": 1.02}, "stiff_vibrations_per_cm": [3429], "bonded_neighbours_Å": {"N5": "H125 1.02, Al18 1.89, Al19 1.91, Al15 1.91", "H125": "N5 1.02"}, "bader_charges_e": {"N5": -2.03, "H125": 0.34}, "gap_eV": {"r²SCAN+rVV10": 3.64, "HSE06-D3(BJ)": 4.09}, "band_edges_from_the_vacuum_eV": {"r²SCAN+rVV10": {"highest_filled": -4.29, "lowest_empty": -0.66}, "HSE06-D3(BJ)": {"highest_filled": -4.77, "lowest_empty": -0.68}}, "dipole_e_Å": 1.01}, {"state": "the arriving gas", "is": "a molecule of AlC₃H₉", "lengths_Å": {"Al127–C128": 1.95}, "bonded_neighbours_Å": {"Al127": "C136 1.95, C132 1.95, C128 1.95", "C128": "H130 1.09, H131 1.09, H129 1.10, Al127 1.95"}, "bader_charges_e": {"Al127": 2.35, "C128": -0.75}, "homo_lumo_gap_eV": {"r²SCAN+rVV10": 5.76, "HSE06-D3(BJ)": 6.41}}, {"state": "the path's start", "is": "a minimum", "energy_eV": -2.25, "lengths_Å": {"C128–H125": 2.3, "Al127–C128": 2.01, "N5–H125": 1.02, "Al127–N5": 3.75}, "bonded_neighbours_Å": {"N5": "H125 1.02, Al18 1.88, Al19 1.89, Al15 1.90", "H125": "N5 1.02", "Al127": "N10 1.97, C128 2.01, C136 2.01, C132 2.01", "C128": "H131 1.10, H130 1.10, H129 1.10, Al127 2.01"}, "bader_charges_e": {"N5": -2.07, "H125": 0.38, "Al127": 2.41, "C128": -0.67, "sum over the atoms from the gas": 0.0}, "gap_eV": {"r²SCAN+rVV10": 4.2, "HSE06-D3(BJ)": 4.81}, "dipole_e_Å": 0.29, "other_bonds_since_the_reactants": "N10–Al127 formed"}, {"state": "the saddle", "is": "a saddle", "energy_eV": -0.9, "lengths_Å": {"C128–H125": 1.28, "Al127–C128": 2.28, "N5–H125": 1.53, "Al127–N5": 3.45}, "angles_deg": {"Al127–C128–H125": 76, "N5–H125–C128": 161}, "imaginary_wavenumber_per_cm": 952, "bonded_neighbours_Å": {"N5": "Al19 1.83, Al18 1.83, Al15 1.86", "H125": "C128 1.28", "Al127": "N10 1.88, C132 1.98, C136 1.99, C128 2.28", "C128": "H131 1.09, H129 1.09, H130 1.10, H125 1.28, Al127 2.28"}, "bader_charges_e": {"N5": -2.33, "H125": 0.33, "Al127": 2.42, "C128": -0.51}, "gap_eV": {"r²SCAN+rVV10": 3.75, "HSE06-D3(BJ)": 4.27}, "dipole_e_Å": 0.74, "other_bonds_since_the_reactants": "N10–Al127 formed"}, {"state": "the path's end", "is": "a minimum", "energy_eV": -1.86, "lengths_Å": {"C128–H125": 1.09, "Al127–C128": 5.25, "N5–H125": 4.11, "Al127–N5": 2.02}, "bonded_neighbours_Å": {"N5": "Al19 1.88, Al18 1.88, Al15 1.93, Al127 2.02", "H125": "C128 1.09", "Al127": "C136 2.00, C132 2.00, N5 2.02, N10 2.05", "C128": "H130 1.09, H129 1.09, H131 1.09, H125 1.09"}, "bader_charges_e": {"N5": -2.49, "H125": 0.03, "Al127": 2.42, "C128": -0.01}, "gap_eV": {"r²SCAN+rVV10": 3.93, "HSE06-D3(BJ)": 4.49}, "dipole_e_Å": 0.56, "other_bonds_since_the_reactants": "N10–Al127 formed"}, {"state": "the surface after the step", "is": "a minimum", "lengths_Å": {"Al127–N5": 2.02}, "bonded_neighbours_Å": {"N5": "Al19 1.88, Al18 1.88, Al15 1.94, Al127 2.02", "Al127": "C136 2.00, C132 2.00, N5 2.02, N10 2.05"}, "bader_charges_e": {"N5": -2.49, "Al127": 2.42}, "gap_eV": {"r²SCAN+rVV10": 3.92, "HSE06-D3(BJ)": 4.46}, "band_edges_from_the_vacuum_eV": {"r²SCAN+rVV10": {"highest_filled": -5.02, "lowest_empty": -1.1}, "HSE06-D3(BJ)": {"highest_filled": -5.54, "lowest_empty": -1.08}}, "dipole_e_Å": 0.56, "other_bonds_since_the_reactants": "N10–Al127 formed"}, {"state": "the leaving gas", "is": "a molecule of CH₄", "lengths_Å": {"C128–H125": 1.09}, "bonded_neighbours_Å": {"H125": "C128 1.09", "C128": "H129 1.09, H130 1.09, H125 1.09, H131 1.09"}, "bader_charges_e": {"H125": -0.01, "C128": 0.02}, "homo_lumo_gap_eV": {"r²SCAN+rVV10": 9.74, "HSE06-D3(BJ)": 10.18}}]}, "structures": {"about": "Positions in Å of the reacting groups and the atoms that hold them, with the vacuum along +z. The slab is periodic in its plane, so two bonded atoms may be printed a cell apart. The minima and saddles are r²SCAN+rVV10's.", "the path's start": "N5 1.80 3.10 16.31; N10 1.79 6.21 16.44; Al15 0.93 1.49 15.76; Al18 3.59 3.09 15.73; Al19 0.92 4.68 15.78; H125 1.80 3.10 17.33; Al127 1.79 6.21 18.41; C128 1.40 4.40 19.18; H129 2.26 3.70 19.16; H130 1.23 4.59 20.25; H131 0.52 3.83 18.85; C132 0.42 7.45 19.18; H133 0.68 7.50 20.25; H134 0.37 8.50 18.85; H135 -0.61 7.06 19.16; C136 3.55 6.78 19.18; H137 4.48 6.30 18.86; H138 3.73 7.86 19.16; H139 3.47 6.54 20.25", "the saddle": "N5 1.80 3.14 16.32; N10 1.79 6.17 16.44; Al15 0.97 1.56 15.82; Al18 3.53 3.09 15.75; Al19 0.92 4.63 15.71; H125 1.77 3.72 17.74; Al127 1.81 5.97 18.31; C128 1.58 3.81 19.01; H129 2.15 2.90 19.18; H130 1.88 4.46 19.84; H131 0.52 3.57 19.15; C132 0.24 6.68 19.27; H133 0.35 6.49 20.35; H134 0.16 7.77 19.18; H135 -0.74 6.28 18.99; C136 3.48 6.52 19.24; H137 4.44 6.14 18.88; H138 3.56 7.61 19.25; H139 3.41 6.23 20.29", "the path's end": "N5 1.80 3.25 16.44; N10 1.79 6.06 16.45; Al15 0.97 1.59 15.88; Al18 3.54 3.11 15.75; Al19 0.87 4.64 15.60; H125 0.50 0.12 18.78; Al127 1.89 4.64 17.91; C128 -0.15 0.13 19.65; H129 -0.33 -0.89 19.99; H130 0.32 0.69 20.46; H131 -1.11 0.60 19.41; C132 0.29 4.58 19.10; H133 0.63 4.48 20.14; H134 -0.33 5.49 19.09; H135 -0.39 3.74 18.94; C136 3.47 4.72 19.12; H137 4.13 5.58 19.00; H138 3.09 4.78 20.15; H139 4.12 3.83 19.11"}, "run_times": ["relaxations with the learned potential PET-MAD and D3(BJ) (126 atoms): 39 s on 8 vCPUs (AMD EPYC).", "search for the step's paths with the learned potential PET-MAD and D3(BJ) (139 atoms): 2,807 s on 16 vCPUs (Intel Xeon).", "r²SCAN+rVV10 relaxation in our DFT code, with the learned potential PET-MAD choosing the steps, 3 runs (126 to 139 atoms): 34 to 96 s each on 16 vCPUs (AMD EPYC, AMD EPYC 9755).", "r²SCAN+rVV10 single point in our DFT code, with a search for lower electronic states, 6 runs (126 to 139 atoms): 57 to 228 s each on 16 vCPUs (AMD EPYC, Intel Xeon).", "r²SCAN+rVV10 relaxation of a molecule in our DFT code, with the learned potential PET-MAD choosing the steps, 2 runs (5 to 13 atoms): 23 to 24 s each on 8 vCPUs (AMD EPYC, Intel Xeon).", "r²SCAN+rVV10 single point of a molecule in our DFT code, with a search for lower electronic states, 2 runs (5 to 13 atoms): 24 to 34 s each on 8 vCPUs (AMD EPYC, Intel Xeon).", "r²SCAN+rVV10 search for saddles and their ends in our DFT code, with the learned potential PET-MAD choosing the steps (139 atoms): 1,446 s on 16 vCPUs (AMD EPYC 9755).", "rev-vdW-DF2 single point of a molecule in our DFT code, with a search for lower electronic states, 2 runs (5 to 13 atoms): 10 to 16 s each on 8 vCPUs (AMD EPYC).", "RPBE single point of a molecule in our DFT code, with a search for lower electronic states, 2 runs (5 to 13 atoms): 7 to 10 s each on 8 vCPUs (AMD EPYC).", "HSE06-D3(BJ) single point of a molecule in our DFT code, with a search for lower electronic states, 2 runs (5 to 13 atoms): 11 to 24 s each on 8 vCPUs (AMD EPYC).", "ωB97M-V single point of a molecule in our DFT code, with a search for lower electronic states, 2 runs (5 to 13 atoms): 30 to 51 s each on 8 vCPUs (AMD EPYC).", "rev-vdW-DF2 single point in our DFT code, with a search for lower electronic states (126 atoms): 37 s on 16 vCPUs (AMD EPYC).", "RPBE single point in our DFT code, with a search for lower electronic states (126 atoms): 44 s on 16 vCPUs (AMD EPYC).", "HSE06-D3(BJ) single point in our DFT code, with a search for lower electronic states (126 atoms): 21 s on one H200.", "ωB97M-V single point in our DFT code, with a search for lower electronic states (126 atoms): 36 s on one H200.", "rev-vdW-DF2 single points on 4 structures in our DFT code, with a search for lower electronic states (139 atoms): 356 s on 16 vCPUs (Intel Xeon 6975P-C).", "RPBE single points on 4 structures in our DFT code, with a search for lower electronic states (139 atoms): 128 s on 16 vCPUs (AMD EPYC 9R45).", "HSE06-D3(BJ) single points on 4 structures in our DFT code, with a search for lower electronic states (139 atoms): 1,481 s on 16 vCPUs (AMD EPYC).", "ωB97M-V single points on 4 structures in our DFT code, with a search for lower electronic states (139 atoms): 7,416 s on 16 vCPUs (AMD EPYC).", "r²SCAN+rVV10 force constants by finite differences in our DFT code, 5 runs (126 to 139 atoms): 232 to 2,374 s each on 16 vCPUs (AMD EPYC, Intel Xeon).", "r²SCAN+rVV10 force constants by finite differences in our DFT code, 2 runs (5 to 13 atoms): 119 to 209 s each on 8 vCPUs (AMD EPYC, Intel Xeon)."]}